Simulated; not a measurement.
{"formula": "C12H12Br2N4O3", "space_group": "P2_1", "property": "effective masses", "method": {"name": "r²SCAN+rVV10 without spin–orbit coupling or phonons, as the bare bands' conductivity masses, averaged over each edge's carriers at 300 K", "program": "The DFT code and BoltzTraP2 26.3.1"}, "notes": ["A carrier's mass is the harmonic mean over directions.", "The distance to the next band is the least at one k-point, among the states within 0.1 eV of the edge.", "A density-of-states mass gives the effective density of states at 300 K, and can lie under the conductivity mass where a band isn't parabolic.", "Values are capped at 50 mₑ. A heavier mass is only rough, and the interpolation's noise can make it far too light.", "Coordinates of k are in the reciprocal axes of the conventional cell.", "The remaining notes are on the crystal's structure and ground state.", "In a crystal of molecules, the gap in r²SCAN+rVV10 was typically 35 to 45% narrower than by G₀W₀ in our tests."], "caution": "Some of these results are doubtful; see the notes after them.", "values": {"electron_mass_mₑ": "over 50", "electron_masses_by_direction_mₑ": {"along b": 27, "at 3° from the normal to the bc plane": "over 50", "at 3° from c": "over 50"}, "electron_density_of_states_mass_mₑ": 15, "effective_density_of_conduction_states_at_300_K_per_cm3": 1.4e+21, "conduction_bottom_at": "zone-boundary point k = (0, 0, 0.5)", "distance_to_the_next_conduction_band_eV": 0.0, "hole_mass_mₑ": 18, "hole_masses_by_direction_mₑ": {"along b": 8.4, "along a": 23, "normal to the ab plane": "over 50"}, "hole_density_of_states_mass_mₑ": 12, "effective_density_of_valence_states_at_300_K_per_cm3": 1.1e+21, "valence_top_at": "near k = (0.16, 0, 0.11)", "distance_to_the_next_valence_band_eV": 0.0}, "structure": {"cell": {"a": 6.567, "b": 8.172, "c": 12.75, "beta": 98.44}, "sites": [["C", "2a", 0.0256, 0.0111, 0.243], ["C", "2a", 0.0458, 0.6714, 0.7105], ["C", "2a", 0.1097, 0.7823, 0.8065], ["C", "2a", 0.0951, 0.5, 0.8704], ["C", "2a", 0.1709, 0.2216, 0.4679], ["C", "2a", 0.2167, 0.6634, 0.8895], ["C", "2a", 0.222, 0.2062, 0.8684], ["C", "2a", 0.2563, 0.3791, 0.214], ["C", "2a", 0.2731, 0.3348, 0.3258], ["C", "2a", 0.3599, 0.2953, 0.5002], ["C", "2a", 0.4258, 0.3658, 0.4104], ["C", "2a", 0.4455, 0.4498, 0.8788], ["H", "2a", 0.0008, 0.4054, 0.7086], ["H", "2a", 0.0545, 0.3882, 0.0781], ["H", "2a", 0.1726, 0.939, 0.0842], ["H", "2a", 0.178, 0.6518, 0.6692], ["H", "2a", 0.1337, 0.1783, 0.7907], ["H", "2a", 0.1904, 1.018, 0.24], ["H", "2a", 0.1362, 0.1631, 0.9301], ["H", "2a", 0.2132, 0.8806, 0.7891], ["H", "2a", 0.2157, 0.7073, 0.9704], ["H", "2a", 0.3698, 0.1435, 0.8744], ["H", "2a", 0.4362, 0.9361, 0.5925], ["H", "2a", 0.4575, 0.1918, 0.1063], ["O", "2a", 0.0311, 0.9749, 0.0524], ["O", "2a", 0.3914, 0.8726, 0.1202], ["O", "2a", 0.4011, 0.4397, 0.1755], ["N", "2a", 0.0728, 0.3451, 0.1543], ["N", "2a", 0.1172, 0.2481, 0.3622], ["N", "2a", 0.2597, 0.3796, 0.8797], ["N", "2a", 0.4221, 0.6158, 0.8724], ["Br", "2a", -0.0048, 0.1185, 0.5485], ["Br", "2a", 0.4869, 0.3104, 0.6409]], "relaxed_in": "r²SCAN+rVV10", "starting_structure": "a measured one from the Crystallography Open Database"}, "ground_state": {"method": "r²SCAN+rVV10", "program": "dft", "energy_above_hull_meV_per_atom": 264, "magnetic_order": "none"}, "notes_on_the_results": {"notes": ["Electrons, whose edge lies at the zone-boundary point k = (0, 0, 0.5): 27.0 mₑ along b, 99 at 3° from the normal to the bc plane and 170 at 3° from c, with a harmonic mean of 56. Their density-of-states mass, with all bands and valleys, is 14.8 mₑ. At the edge's own wavevector, the next band lies 0.08 eV higher. Among the states within 0.1 eV of the edge, that vertical distance falls to zero.", "The valence band comes within 0.02 eV of its top at the zone-boundary point k = (0, 0, 0.5) too.", "Holes, whose edge lies at a point near k = (0.16, 0, 0.11): 8.44 mₑ along b, 23.3 along a and 210 normal to the ab plane, with a harmonic mean of 18.0. Their band comes within 0.02 eV of that edge at the zone-boundary point k = (0, 0, 0.5), where the gap counts as direct. Their density-of-states mass, with all bands and valleys, is 12.2 mₑ. At the edge's own wavevector, the next band lies 0.12 eV lower. Among the states within 0.1 eV of the edge, that vertical distance falls to zero.", "A check of the slopes at some points suggests that the interpolation makes the electrons about 7% too light."], "on_the_method": {"known_error": "We have no test on crystals of molecules or on bands as narrow as its electrons' and holes', whose masses depend strongly on the functional, and whose real carriers often hop as small polarons."}}, "run_times": {"this_property": ["r²SCAN+rVV10 single point with band energies, 5 runs (66 atoms, 16 k-points): from 8 s (bands at 1 k-point) to 6.7 min (bands at 320 k-points) on 16 vCPUs, summing to 12 min.", "BoltzTraP2, band interpolation and Boltzmann transport (66 atoms, 6 bands, 139 irreducible k-points): 3 s on 4 vCPUs (AMD EPYC).", "Together these used 3.1 vCPU-hours."]}}